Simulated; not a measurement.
{"formula": "CdZnTe2", "space_group": "R3m", "property": "point defect", "of": {"defect": "Zn on Cd's site"}, "method": {"name": "HSE06 supercell at one k-point, with the atoms held where r²SCAN+rVV10 left them after a search in PBEsol, and corrected for its size", "program": "VASP 6.6.1, with our DFT code for the band gap and the permittivities, and pydefect 0.10.1 for the correction", "known_error": "This sort of defect wasn't checked systematically, but donors' levels deeper than 0.1 eV were 0.3 eV from measured ones on average, and anion vacancies' 0.5 eV."}, "notes": ["Charges from +2 to −2 were calculated, in a supercell of 48 atoms whose images lie 11.8 Å apart. There, at one mean-value k-point, away from Γ, VASP relaxed 15 defect structures with PBEsol, and then, with r²SCAN+rVV10, the best at each charge that the defect held. A relaxation stops, often at its first step in the second functional, once it is predicted to gain under 4 meV more in the first or 8 meV in the second, and that gain is counted. One that runs out of steps may have up to 50 meV left. The size correction (after Kumagai and Oba) uses a static permittivity of 10.5 to 10.7 by axis.", "An electron that might trap itself beside it wasn't sought. Only the nearest neighbours are listed, so longer bonds may be left out.", "The remaining notes are on the crystal's structure and ground state.", "The gap in r²SCAN+rVV10 is typically 20 to 30% too narrow, by our tests.", "With spin–orbit coupling a gap in r²SCAN+rVV10 is usually too narrow, so it needn't be nearer the real one than the gap without."], "structure": {"cell": {"a": 4.446, "c": 21.933}, "sites": [["Cd", "3a", 0, 0, 0], ["Zn", "3a", 0, 0, 0.4977], ["Te", "3a", 0, 0, 0.128], ["Te", "3a", 0, 0, 0.6176]], "relaxed_in": "r²SCAN+rVV10", "starting_structure": "a calculated one from the Alexandria database"}, "values": {"host_band_gap_eV": 1.69, "stable_charges": [0], "transition_levels": []}, "ground_state": {"method": "r²SCAN+rVV10", "program": "our DFT code", "energy_above_hull_meV_per_atom": 21, "magnetic_order": "none"}, "notes_on_the_results": {"notes": ["VASP then ran HSE06 on one of the defect's structures and on the perfect cell, with the atoms held. Those are the states that were stable in r²SCAN or might become so, and the hybrid hasn't tested any other charge. The valence-band top is the perfect cell's highest level, moved by r²SCAN's step from its k-point to the true top, and the gap of 1.7 eV is HSE06's by our DFT code. These values leave out spin–orbit coupling, which narrows the ground state's gap by 0.27 eV.", "The defect is neutral at every Fermi level, with no level found in the gap. No positive state was found to be stable in the gap. No negative state was found to be stable in the gap.", "Counting from the valence-band top, the study from r²SCAN+rVV10's energies, in the same gap, has no level in the gap.", "At a charge of 0, it has 4 Te at 2.64 to 2.68 Å, where Cd had 4 Te at 2.79 Å.", "The remaining notes are on the crystal's structure and ground state.", "Another structure of this formula, one from the Materials Project in space group I-42d, lies 18 meV per atom below the crystal."]}, "run_times": {"this_property": ["Our DFT code, r²SCAN single point, 2 runs (4 atoms): 6 s (108 k-points) and 7 s (338 k-points) on 4 vCPUs (AMD EPYC).", "Our DFT code, r²SCAN single point with band energies, 3 runs (4 atoms): from 4 s (108 k-points, bands at 3 k-points) to 15 s (196 k-points, bands at 4 k-points) on 4 vCPUs (AMD EPYC), summing to 27 s.", "Our DFT code, HSE06 single point (4 atoms, 108 k-points): 17 s on 16 vCPUs (AMD EPYC).", "Our DFT code, r²SCAN DFPT Γ-point phonons, permittivity and Born charges with their ground state (4 atoms, 196 k-points, 784-point k-mesh for the density and further k-points of its own for the field's response): 33 s on 16 vCPUs (AMD EPYC).", "pydefect, finite-size charge corrections, 12 runs: 2 to 3 s each on 4 vCPUs (AMD EPYC), summing to 32 s.", "Its runs, timed or not, include those on the perfect crystal, and the semilocal search for the defect's structures."]}}